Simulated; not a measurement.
{"property": "XPS core-level shifts at a defect", "host": "wurtzite BeO", "formula": "BeO", "space_group": "P6_3mc", "defect": "B on a site of Be next to a vacancy of O", "symbol": "B_Be–v_O(+1)", "charge": 1, "series": ["Core-level shifts of B in wurtzite BeO", "Core-level shifts of the host's atoms around a guest on a site of Be next to a vacancy of O in wurtzite BeO"], "method": "Every value is calculated by DFT, and not measured, in the plane-wave PAW program VASP 6.6.1. The cell has 224 sites, on a lattice from r²SCAN in our DFT code, with one mean-value k-point, a cutoff of 410 eV and the PAW files B_GW, Be_GW and O. The start is the lowest state of this charge in an earlier search of many sites, shapes and spins, in r²SCAN and HSE06. Its relaxation is in the meta-GGA r²SCAN, as a closed shell. That state's bonds, charges and core levels are used to choose at most three atoms, within 5.5 Å of the defect. On that structure, r²SCAN, the screened hybrid HSE06 and the GGA PBEsol give each one's binding energy as the difference of two total energies (ΔSCF), without and with a whole core hole. Its electron leaves the cell, the valence electrons relax, and the atoms and the other core electrons are held. The hole has no spin, and there is no spin–orbit coupling. Such an energy holds a constant of the PAW file, so only its shift is given, from a reference in the same supercell. Our own code aligns each cell with the perfect one by its far atoms' core levels, and takes out the potential of a charged defect's images, as Kumagai and Oba's point charges (Phys. Rev. B 89, 195205) in the crystal's calculated static permittivity. Bader charges are from critic2, with the smooth valence density summed in the whole density's basins, so they can differ from all-electron ones. The warm-ups start from neutral atoms' density, which in a charged cell draws a harmless warning from VASP's mixer (BRMIX).", "definitions": "A positive shift is to a higher binding energy. It's that between two peaks of one sample, with one Fermi level, in the limit of few defects. A defect that moves the Fermi level also moves all the peaks together, which isn't counted. A charged defect's own potential is counted, with no screening by free carriers or by a nearby defect of the other sign. The initial-state part is from the Kohn–Sham core level in the ground state, and the screening part is the rest, which is negative where the electrons screen the hole better than at the reference. The final state is the one that an SCF with a closed shell reached, and there are no satellites, widths or intensities. Few atoms lie beside a dilute defect, so a shift doesn't show that its peak could be seen. A small v is a vacancy.", "lab_check": "This method missed its lab check, whose mark was a mean miss of 25%. On 36 shifts of a host's atom with one or two known bonds changed, r²SCAN's mean miss was 0.63 eV, or 56% of the measured shifts' mean size (59% in HSE06 and 52% in PBEsol). Of the 34 that were measured at 0.3 eV or more, it gave 33 the right sign and 1 almost no shift, but it gave the smaller shift of Si–H in silicon the wrong sign. All are lines of O, C, Si, Ge or As, so no metal's line was checked, and none was measured at a lone defect in a bulk crystal. They are of the same bond at a surface, at an interface or in a film, where its strain, screening and charge differ. Our shift was too large in 13 of the 14 where our defect was charged (mostly O–H), and too small in 15 of the 22 where it was neutral. On 6 shifts between two forms of a guest, mostly in heavily doped or implanted samples, r²SCAN's mean miss was 2.55 eV (89%), with every sign right. Most of that miss is from two shifts in SiO₂ between forms of opposite charge, which it made about 2.5 times too large.", "known_error": "In our tests in r²SCAN, a cell about twice as large moved 35 shifts at 16 charged defects by a mean 0.02 eV (1.5% of their mean size) and at most 0.08, and 12 shifts at 6 neutral ones by a mean 0.04 eV (6%) and at most 0.15, at a deep defect in silicon. A cutoff of 600 eV with harder PAW files for the light elements moved 20 shifts by a mean 0.01 eV (0.7%). Like atoms' core levels in the perfect cells differ by up to 0.04 eV, and mostly by under 0.01, so a shift of under 0.1 eV means little. Searching 61 defects again, with three times the random moves, found a lower state at 7 of their 183 stable charges (4%).", "notes": ["In our test on one pair of gas molecules, the frozen core of this PAW file for B made the B 1s shift 7% larger than all-electron ΔSCF's in PySCF.", "For Be 1s, r²SCAN's initial-state shifts are rough, and so are its screening parts. The whole shifts aren't affected."], "lines": [{"line": "B 1s", "atom": "B1", "which": "the defect's own B", "neighbours_in_r²SCAN": "3 O at 1.53 Å", "Bader_charge_in_r²SCAN_e": 0.99, "against": "the line of B_Be(+1) in the same crystal", "shift_eV": {"r²SCAN": -1.95, "HSE06": -1.87, "PBEsol": -1.7}, "agreement_between_methods": "The three methods agree on the sign. They span 0.25 eV, or 14% of their mean size.", "parts_in_r²SCAN_eV": {"initial_state": -0.71, "screening": -1.24}, "alignment_and_images_included_in_r²SCAN_eV": -0.05, "reference_sites_in_r²SCAN": [{"neighbours": "4 O at 1.51 Å", "Bader_charge_e": 2.37}]}, {"line": "O 1s", "atom": "O2", "which": "the O whose bonds the defect changes most, or one of several such, which is on or near a site of its own, 1.5 Å from the nearest part of the defect", "neighbours_in_r²SCAN": "1 B at 1.53 Å and 3 Be at 1.71 to 1.74 Å", "Bader_charge_in_r²SCAN_e": -1.7, "against": "the line of O in the perfect crystal", "shift_eV": {"r²SCAN": 1.21, "HSE06": 1.23, "PBEsol": 1.23}, "agreement_between_methods": "The three methods agree on the sign. They span 0.02 eV, or 2% of their mean size.", "parts_in_r²SCAN_eV": {"initial_state": 1.56, "screening": -0.35}, "alignment_and_images_included_in_r²SCAN_eV": 0.45, "reference_sites_in_r²SCAN": [{"neighbours": "4 Be at 1.64 to 1.65 Å", "Bader_charge_e": -1.72}]}, {"line": "Be 1s", "atom": "Be5", "which": "the Be whose bonds the defect changes most, or one of several such, which is on or near a site of its own, 1.7 Å from the nearest part of the defect", "neighbours_in_r²SCAN": "3 O at 1.61 to 1.63 Å", "Bader_charge_in_r²SCAN_e": 1.68, "against": "the line of Be in the perfect crystal", "shift_eV": {"r²SCAN": 0.46, "HSE06": 0.52, "PBEsol": 0.5}, "agreement_between_methods": "The three methods agree on the sign. They span 0.06 eV, or 12% of their mean size.", "alignment_and_images_included_in_r²SCAN_eV": 0.45, "reference_sites_in_r²SCAN": [{"neighbours": "4 O at 1.64 to 1.65 Å", "Bader_charge_e": 1.72}]}], "structure_in_r²SCAN": {"shape": "One B lies on a 4-fold site of Be, with 3 O at 1.53 Å. A 4-fold site of O is empty, 1.57 Å from the B.", "largest_force_eV_per_Å": 0.03, "triplet_above_the_closed_shell_at_this_structure_and_k_point_eV": 3.8, "nearest_and_most_shifted_atoms": {"columns": "atom, x, y and z (Å from the defect's middle), Bader charge (e), and initial-state shift (eV; B 1s, Be 1s and O 1s) from its own site in the perfect crystal, or for one of the defect's own atoms from its reference", "rows": ["B1 0.000 0.000 -0.783 +0.99 -0.71", "O2 -1.232 0.712 -1.348 -1.70 +1.56", "O3 1.233 0.712 -1.349 -1.70 +1.56", "O4 0.000 -1.424 -1.349 -1.70 +1.56", "Be5 0.000 -1.599 1.300 +1.68 +0.96", "Be6 -1.386 0.800 1.300 +1.68 +0.96", "Be7 1.386 0.800 1.301 +1.68 +0.96", "O8 -1.336 0.771 2.929 -1.74 +0.64", "O9 0.000 -1.542 2.929 -1.74 +0.64", "O10 1.337 0.771 2.929 -1.74 +0.64", "O11 1.343 -2.321 0.781 -1.73 +0.68", "O12 1.339 2.324 0.781 -1.73 +0.68", "O13 -1.343 -2.321 0.781 -1.73 +0.68", "O14 -1.339 2.324 0.780 -1.73 +0.68", "O15 -2.683 -0.002 0.781 -1.73 +0.68", "O16 2.683 -0.002 0.781 -1.73 +0.68", "Be17 -1.325 0.765 -3.083 +1.72 +0.76", "Be18 1.326 0.765 -3.084 +1.72 +0.76"]}, "references": {"B_Be(+1)": "One B lies on a 4-fold site of Be, with 4 O at 1.51 Å."}, "primitive_cell_Å": ["2.6907 0.0000 0.0000", "-1.3454 2.3303 0.0000", "0.0000 0.0000 4.3706"], "supercell_matrix": [[-3, -5, 1], [-5, -3, -1], [4, 1, -2]], "nearest_image_Å": 12.5}, "run_times": ["r²SCAN relaxation in VASP, with core levels and a triplet's single point, 2 runs (223 to 224 atoms): 412 to 587 s each on 16 vCPUs (AMD EPYC).", "r²SCAN relaxation of the perfect cell in VASP, with core levels (224 atoms): 248 s on 16 vCPUs (AMD EPYC).", "r²SCAN single point in VASP, and its Bader charges in critic2, 3 runs (223 to 224 atoms): 252 to 473 s each on 16 vCPUs (AMD EPYC, Intel Xeon).", "r²SCAN single points without a core hole and with each, in VASP, from a semilocal warm-up, 4 runs (223 to 224 atoms): 400 to 481 s each on 16 vCPUs (AMD EPYC, Intel Xeon).", "HSE06 single point without a core hole, in VASP, from a semilocal warm-up, 3 runs (223 to 224 atoms): 694 to 876 s each on 16 vCPUs (AMD EPYC, Intel Xeon).", "HSE06 single point with a core hole, in VASP, from a semilocal warm-up, 6 runs (223 to 224 atoms): 625 to 921 s each on 16 vCPUs (AMD EPYC, Intel Xeon).", "PBEsol single points without a core hole and with each, in VASP, from a semilocal warm-up, 4 runs (223 to 224 atoms): 211 to 474 s each on 16 vCPUs (AMD EPYC).", "PBEsol single point without a core hole, in VASP, from a semilocal warm-up (224 atoms): 63 s on 16 vCPUs (AMD EPYC)."]}